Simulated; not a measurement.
{"formula": "C10H10Cl2N2OS", "space_group": "P-1", "property": "electric field gradients and quadrupole couplings", "method": {"name": "r²SCAN+rVV10", "program": "dft", "known_error": "In our tests on 74 crystals, 83 quadrupole couplings of various elements lay typically 10% from the measured ones, and within 25% four times in five, though small ones can be far off."}, "notes": ["The gradients are for atoms at rest. Vzz is the tensor's principal value of largest size. A coupling is the size of eQVzz/h, for the isotope's tabulated quadrupole moment Q (Stone, IAEA, INDC(NDS)-0833, 2021). A site's number counts its element's sites in the structure's order.", "Our tests had no ²H, and no ¹⁴N in a molecule. Where water or a CH₃, NH₃ or NH₄ group turns, a measured coupling is an average, and can be far smaller.", "The remaining notes are on the crystal's structure and ground state.", "In a crystal of molecules, the gap in r²SCAN+rVV10 was typically 35 to 45% narrower than by G₀W₀ in our tests."], "caution": "Some of these results are doubtful; see the notes after them.", "values": {"sites": {"C1": {"Vzz_1e21_V_per_m2": 2.67, "asymmetry": 0.23}, "C2": {"Vzz_1e21_V_per_m2": -3.45, "asymmetry": 0.75}, "C3": {"Vzz_1e21_V_per_m2": 2.02, "asymmetry": 0.44}, "C4": {"Vzz_1e21_V_per_m2": 0.94, "asymmetry": 0.56}, "C5": {"Vzz_1e21_V_per_m2": 2.75, "asymmetry": 0.17}, "C6": {"Vzz_1e21_V_per_m2": -2.95, "asymmetry": 0.13}, "C7": {"Vzz_1e21_V_per_m2": -2.13, "asymmetry": 0.87}, "C8": {"Vzz_1e21_V_per_m2": 3.82, "asymmetry": 0.67}, "C9": {"Vzz_1e21_V_per_m2": 4.73, "asymmetry": 0.3}, "C10": {"Vzz_1e21_V_per_m2": 2.72, "asymmetry": 0.4}, "H1": {"Vzz_1e21_V_per_m2": 2.9, "asymmetry": 0.08, "isotope": "2H", "quadrupole_coupling_size_MHz": 0.2, "highest_NQR_line_MHz": 0.154}, "H2": {"Vzz_1e21_V_per_m2": 2.63, "asymmetry": 0.04, "isotope": "2H", "quadrupole_coupling_size_MHz": 0.182, "highest_NQR_line_MHz": 0.139}, "H3": {"Vzz_1e21_V_per_m2": 2.85, "asymmetry": 0.22, "isotope": "2H", "quadrupole_coupling_size_MHz": 0.197, "highest_NQR_line_MHz": 0.158}, "H4": {"Vzz_1e21_V_per_m2": 2.8, "asymmetry": 0.06, "isotope": "2H", "quadrupole_coupling_size_MHz": 0.194, "highest_NQR_line_MHz": 0.148}, "H5": {"Vzz_1e21_V_per_m2": 2.66, "asymmetry": 0.06, "isotope": "2H", "quadrupole_coupling_size_MHz": 0.184, "highest_NQR_line_MHz": 0.141}, "H6": {"Vzz_1e21_V_per_m2": 2.72, "asymmetry": 0.05, "isotope": "2H", "quadrupole_coupling_size_MHz": 0.188, "highest_NQR_line_MHz": 0.143}, "H7": {"Vzz_1e21_V_per_m2": 2.89, "asymmetry": 0.07, "isotope": "2H", "quadrupole_coupling_size_MHz": 0.2, "highest_NQR_line_MHz": 0.153}, "H8": {"Vzz_1e21_V_per_m2": 2.76, "asymmetry": 0.06, "isotope": "2H", "quadrupole_coupling_size_MHz": 0.191, "highest_NQR_line_MHz": 0.146}, "H9": {"Vzz_1e21_V_per_m2": 2.82, "asymmetry": 0.24, "isotope": "2H", "quadrupole_coupling_size_MHz": 0.195, "highest_NQR_line_MHz": 0.158}, "H10": {"Vzz_1e21_V_per_m2": 2.83, "asymmetry": 0.07, "isotope": "2H", "quadrupole_coupling_size_MHz": 0.196, "highest_NQR_line_MHz": 0.15}, "O": {"Vzz_1e21_V_per_m2": -14.8, "asymmetry": 0.16, "isotope": "17O", "quadrupole_coupling_size_MHz": 9.16, "highest_NQR_line_MHz": 2.73}, "N1": {"Vzz_1e21_V_per_m2": -6.45, "asymmetry": 0.54, "isotope": "14N", "quadrupole_coupling_size_MHz": 3.19, "highest_NQR_line_MHz": 2.82}, "N2": {"Vzz_1e21_V_per_m2": -5.93, "asymmetry": 0.64, "isotope": "14N", "quadrupole_coupling_size_MHz": 2.93, "highest_NQR_line_MHz": 2.67}, "S": {"Vzz_1e21_V_per_m2": 20.1, "asymmetry": 0.84, "isotope": "33S", "quadrupole_coupling_size_MHz": 33.7, "highest_NQR_line_MHz": 18.7}, "Cl1": {"Vzz_1e21_V_per_m2": 34.9, "asymmetry": 0.12, "Vzz_axis": "towards a neighbouring C", "isotope": "35Cl", "quadrupole_coupling_size_MHz": 69.0, "highest_NQR_line_MHz": 34.6}, "Cl2": {"Vzz_1e21_V_per_m2": 34.8, "asymmetry": 0.02, "Vzz_axis": "towards a neighbouring C", "isotope": "35Cl", "quadrupole_coupling_size_MHz": 68.7, "highest_NQR_line_MHz": 34.4}}}, "structure": {"cell": {"a": 5.335, "b": 8.783, "c": 12.311, "alpha": 100.58, "beta": 94.16, "gamma": 92.9}, "sites": [["C", "2i", 0.0421, 0.3306, 0.2488], ["C", "2i", 0.0284, 0.766, 0.8526], ["C", "2i", 0.1073, 0.6733, 0.6644], ["C", "2i", 0.2363, 0.3143, 0.7346], ["C", "2i", 0.2441, 0.8646, 0.8673], ["C", "2i", 0.3248, 0.7733, 0.6771], ["C", "2i", 0.351, 0.1435, 0.4406], ["C", "2i", 0.3642, 0.308, 0.6287], ["C", "2i", 0.3697, 0.4254, 0.832], ["C", "2i", 0.3927, 0.8692, 0.7798], ["H", "2i", 0.054, 0.5983, 0.5847], ["H", "2i", 0.0443, 0.35, 0.7201], ["H", "2i", 0.1184, 0.1217, 0.5617], ["H", "2i", 0.2098, 0.4084, 0.2605], ["H", "2i", 0.2143, 0.1973, 0.753], ["H", "2i", 0.2513, 0.4473, 0.9007], ["H", "2i", 0.2973, 0.9374, 0.9473], ["H", "2i", 0.4312, 0.5352, 0.8105], ["H", "2i", 0.4068, 0.6738, 0.5195], ["H", "2i", 0.4388, 0.0543, 0.2081], ["O", "2i", 0.4612, 0.5999, 0.3814], ["N", "2i", 0.2629, 0.1926, 0.5439], ["N", "2i", 0.4627, 0.7637, 0.5839], ["S", "2i", 0.2202, 0.9791, 0.362], ["Cl", "2i", 0.1559, 0.2374, 0.0374], ["Cl", "2i", 0.3513, 0.6552, 0.1162]], "relaxed_in": "r²SCAN+rVV10", "starting_structure": "a measured one from the Crystallography Open Database"}, "ground_state": {"method": "r²SCAN+rVV10", "program": "dft", "energy_above_hull_meV_per_atom": 269, "magnetic_order": "none"}, "notes_on_the_results": {"notes": ["By Löwdin's projections, Cl1's p orbital along the axis of Vzz holds 1.28 electrons, and the two across it 1.93 each on average; Cl2's p orbital along the axis of Vzz holds 1.30 electrons, and the two across it 1.96 each on average. These counts move charge from anions to cations, so they compare only between sites with like neighbours, and to about 0.03 electron. In our tests such counts followed large changes of a gradient, but not always those of about 10%.", "Where the asymmetry is near 1, Vzz's sign and axis say little.", "The remaining notes are on the crystal's structure and ground state.", "Its volume ends 6% smaller than in the measured structure from which it began. The calculation leaves out thermal and zero-point expansion."]}, "run_times": {"this_property": ["r²SCAN+rVV10 single point with electric field gradients (52 atoms, 84 k-points): 28 s on 16 vCPUs (Intel Xeon).", "r²SCAN+rVV10 single point (52 atoms, 84 k-points): 34 s on 16 vCPUs (AMD EPYC).", "Together these used 17 vCPU-minutes."]}}